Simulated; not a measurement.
{"formula": "Pd7InAs2Te2", "space_group": "I4/mmm", "property": "orbital make-up of the electronic states", "method": {"name": "r²SCAN, with Löwdin's projections of the states", "program": "our DFT code", "known_error": "In our tests on 61 crystals, our DFT code and VASP agreed within 0.05 eV on a centre and 1 point on a share nine times in ten, but another choice of orbitals often changes a share by 10 to 60% of itself, and typically moves a centre by 0.1 eV, or by 0.3 for an early metal's d and 0.7 for a metal's p."}, "notes": ["Our DFT code projects the states on free atoms' orbitals, made orthogonal by Löwdin's method, and our own script averages over energy, so counts and shares are approximate.", "A shell's centre is the mean energy of the middle 80% of its filled states, over all its element's atoms, and its marks are the means around their 10% and 90% points. Its count includes its share of the bonds, so a formally empty shell has one too.", "Energies are from the Fermi level, and states are counted down to −12 eV, or −17 for In 5s, In 5p, As 4s, As 4p, Te 5s and Te 5p. A shell may have gaps between its marks, so its centre is a mean and needn't be a level. Weight in a distant band can pull a mark far out, and the centre too.", "Densities of states are of both spins, and are converged to about 5%, except beside narrow peaks and in dips. Those at the Fermi level are averaged over about 0.1 eV, so beside a steep edge they take in its tail.", "The rest of the states lies in shells that aren't named, such as most elements' outer s, or in no orbital, as between the atoms. Most metals' empty p shells aren't projected on, so their neighbours' counts and shares take in part of that weight.", "These states are calculated without spin–orbit coupling, which would split In 5p and Te 5p."], "structure": {"cell": {"a": 3.956, "c": 29.573}, "sites": [["Pd", "2a", 0, 0, 0], ["Pd", "4e", 0, 0, 0.201], ["Pd", "8g", 0, 0.5, 0.0703], ["In", "2b", 0, 0, 0.5], ["As", "4e", 0, 0, 0.1188], ["Te", "4e", 0, 0, 0.2924]], "relaxed_in": "r²SCAN", "starting_structure": "a calculated one from the Alexandria database"}, "values": {"filled_shells": {"Pd 4d": {"electrons_per_atom": 9.2, "centre_eV": -3.21, "lower_mark_eV": -5.1, "upper_mark_eV": -1.6}, "In 5s": {"electrons_per_atom": 1.2, "centre_eV": -5.91, "lower_mark_eV": -7.9, "upper_mark_eV": -0.7}, "In 5p": {"electrons_per_atom": 2.0, "centre_eV": -3.7, "lower_mark_eV": -5.9, "upper_mark_eV": -0.8}, "As 4s": {"electrons_per_atom": 1.7, "centre_eV": -11.45, "lower_mark_eV": -12.2, "upper_mark_eV": -5.1}, "As 4p": {"electrons_per_atom": 3.4, "centre_eV": -3.73, "lower_mark_eV": -5.8, "upper_mark_eV": -0.7}, "Te 5s": {"electrons_per_atom": 1.8, "centre_eV": -11.56, "lower_mark_eV": -12.5, "upper_mark_eV": -6.3}, "Te 5p": {"electrons_per_atom": 4.1, "centre_eV": -3.35, "lower_mark_eV": -5.6, "upper_mark_eV": -0.7}}, "states_at_the_fermi_level_per_eV_per_atom": 0.28, "mean_states_per_eV_per_atom_in_ranges_from_the_fermi_level": {"−1.5 to 0 eV": 0.59, "−0.3 to 0 eV": 0.34, "0 to 0.3 eV": 0.29, "0 to 1.5 eV": 0.43}, "shares_at_the_fermi_level_percent": {"Pd 4d": 31, "Te 5p": 30, "As 4p": 20, "In 5p": 5, "In 5s": 2, "Te 5s": 1, "As 4s": 1, "the rest": 9}, "states_at_the_fermi_level_per_eV_per_atom_of_its_element": {"Pd 4d": 0.15, "In 5s": 0.072, "In 5p": 0.18, "As 4s": 0.016, "As 4p": 0.34, "Te 5s": 0.02, "Te 5p": 0.5}}, "ground_state": {"method": "r²SCAN", "program": "our DFT code", "energy_above_hull_meV_per_atom": 35, "magnetic_order": "none"}, "notes_on_the_results": {"notes": ["Within 1.5 eV of the Fermi level the density of states, per eV and atom and averaged over about 0.1 eV, is highest (1.00) at −1.40 eV. Within 1.5 eV of the Fermi level it is lowest (0.27) at +0.10 eV."]}, "run_times": {"this_property": ["Our DFT code, r²SCAN single point with density of states (12 atoms, 9×9×9 k-mesh, 17×17×17 k-mesh for the density of states): 35 s on 16 vCPUs (AMD EPYC)."]}}